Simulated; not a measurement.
{"formula": "K3ErSc2S6", "space_group": "C2/m", "property": "Bader charges", "method": {"name": "r²SCAN, with Bader's analysis of the density", "program": "our DFT code", "known_error": "In our tests on ten compounds of lanthanides with 4f in the core, our DFT code's charge on the lanthanide was 0.03 to 0.08 e higher than VASP's, and no other element's differed by more."}, "notes": ["A Bader charge is not an oxidation state: in a salt it's usually smaller, and in an alloy it also counts how the atoms share the space.", "Our own script averages the atoms' charges, and gives any maximum of the density on a bond between two like atoms of a non-metal or metalloid to those atoms.", "The remaining notes are on the crystal's structure and ground state.", "Er is calculated as trivalent, with its 4f electrons held in the core, so their moment and levels are left out. Its PAW file is pslibrary's, regenerated with an added f projector that was set by agreement with VASP.", "The gap in r²SCAN is usually too narrow, but the 4f levels that are left out, above all Pr's and Tb's, can really lie inside a wide gap, and make the real one narrower still."], "structure": {"cell": {"a": 6.728, "b": 11.656, "c": 7.614, "beta": 107.16}, "sites": [["K", "2a", 0, 0, 0], ["K", "4g", 0, 0.3351, 0], ["Er", "2d", 0, 0.5, 0.5], ["Sc", "4h", 0, 0.1669, 0.5], ["S", "4i", 0.2219, 0, 0.6952], ["S", "8j", 0.2369, 0.3284, 0.6957]], "relaxed_in": "r²SCAN", "starting_structure": "a calculated one from the Alexandria database"}, "values": {"mean_charges_e": {"K": 0.8, "Er": 1.97, "Sc": 1.9, "S": -1.36}, "mean_basin_volumes_Å3": {"K": 20.5, "Er": 14.8, "Sc": 10.4, "S": 31.4}}, "ground_state": {"method": "r²SCAN", "program": "our DFT code", "energy_above_hull_meV_per_atom": 5, "magnetic_order_without_4f_moments": "none"}, "run_times": {"this_property": ["Our DFT code, r²SCAN single point with Bader charges (12 atoms, 180 k-points): 9 s on 16 vCPUs (Intel Xeon)."]}}